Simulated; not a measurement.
{"formula": "CsK2Cu3As2", "space_group": "R-3m", "property": "band gap under pressure", "method": {"name": "r²SCAN+rVV10, from cells of slightly less and more volume with the shape and atoms relaxed, at 0 K", "program": "dft", "known_error": "In our tests of r²SCAN on nine mostly stiff crystals without moments, the gap's dE/d ln V was on average 1.0 eV from the measured one and its dE/dP 7 meV per GPa, though a soft crystal's error per GPa can be many times that."}, "notes": ["The remaining notes are on the crystal's structure and ground state.", "The gap in r²SCAN+rVV10 is typically 20 to 30% too narrow, by our tests."], "structure": {"cell": {"a": 5.798, "c": 20.827}, "sites": [["Cs", "3a", 0, 0, 0], ["K", "6c", 0, 0, 0.4115], ["Cu", "9d", 0.5, 0, 0.5], ["As", "6c", 0, 0, 0.2446]], "relaxed_in": "r²SCAN+rVV10", "starting_structure": "a calculated one from the Open Quantum Materials Database"}, "values": {"gap_slope_with_pressure_meV_per_GPa": -111, "gap_slope_with_log_volume_eV": 3.2, "least_direct_gap_slope_with_log_volume_eV": 3.2, "hydrostatic_bulk_modulus_GPa": 28.8}, "ground_state": {"method": "r²SCAN+rVV10", "program": "dft", "energy_above_hull_meV_per_atom": 0, "band_gap_eV": 1.2, "magnetic_order": "none"}, "notes_on_the_results": {"notes": ["With 2% less and more volume (steps of 0.02 in ln V), and the shape and atoms relaxed, the pressure changes by +0.61 and −0.55 GPa, which is a bulk modulus of 28.8 GPa. Each 1% of volume changes a by 0.37% and c by 0.26%.", "The r²SCAN+rVV10 gap changes by −64 meV when squeezed and by +64 meV when stretched, so dE/d ln V is 3.20 eV and dE/dP is −110.9 meV per GPa.", "The gap stays direct, so the least direct gap has nearly the same slope."]}, "run_times": {"this_property": ["r²SCAN+rVV10 relaxation in a fixed cell, 5 runs (8 atoms, 196 k-points): from 7 s to 12 s (both of those: 2 steps) on 16 vCPUs (Intel Xeon), summing to 47 s.", "r²SCAN+rVV10 single point with band energies, 3 runs (8 atoms, 4×4×4 k-mesh, bands at 26 k-points): 8 to 9 s each on 4 vCPUs (Intel Xeon), summing to 25 s.", "Together these used 14 vCPU-minutes."]}}